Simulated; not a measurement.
{"formula": "RuP3", "space_group": "P-1", "property": "point defect", "of": {"defect": "O on P's site", "site": ["P", "2i", 0.1825, 0.0519, 0.9409]}, "method": {"name": "r²SCAN supercell at one k-point, searched from several starting structures in PBEsol, corrected for its size, and set against HSE06's band edges", "program": "VASP 6.6.1, with our DFT code for the band edges and the permittivity, and pydefect 0.10.1 for the correction", "known_error": "Twenty donors' levels were 0.15 eV from measured ones on average, but the seven deeper than 0.1 eV were 0.4 off and the worst 1.4; formation energies were 0.5 eV off for Schottky and Frenkel pairs, nearly all in halides, and a like calculation of neutral oxygen vacancies was 0.8 eV off."}, "notes": ["O₂ is taken as no richer than at 1000 K and 1 bar, and all else is at 0 K.", "Only the nearest neighbours are listed, so longer bonds may be left out.", "The remaining notes are on the crystal's structure and ground state.", "The gap in r²SCAN is typically 20 to 30% too narrow, by our tests."], "caution": "Some of these results are doubtful; see the notes after them.", "structure": {"cell": {"a": 5.895, "b": 5.953, "c": 8.118, "alpha": 68.66, "beta": 70.26, "gamma": 72.78}, "sites": [["Ru", "2i", 0.2232, 0.3664, 0.0437], ["Ru", "2i", 0.2726, 0.0699, 0.6278], ["P", "2i", 0.1604, 0.7815, 0.3424], ["P", "2i", 0.1774, 0.6619, 0.7658], ["P", "2i", 0.1825, 0.0519, 0.9409], ["P", "2i", 0.3068, 0.4713, 0.5521], ["P", "2i", 0.3297, 0.0814, 0.3195], ["P", "2i", 0.3476, 0.6832, 0.0855]], "relaxed_in": "r²SCAN", "starting_structure": "a calculated one from the Materials Project"}, "values": {"host_band_gap_eV": 1.93, "stable_charges": [1, 0], "further_charges_may_be_stable": true, "transition_levels": [{"charges": "+1/0", "above_valence_band_eV": 1.28, "below_conduction_band_eV": 0.64}], "formation_energy_with_fermi_level_at_valence_band_top_eV": {"+1": 0.98, "0": 2.27}, "formation_energy_with_fermi_level_in_mid_gap_eV": 1.95, "growth_for_these_energies": {"favours_the_defect": "most", "chemical_potentials_from_elements_at_0_K_eV": {"O": -2.82, "P": -0.35}, "in_equilibrium_with": ["solid RuP₂ from the Materials Project", "solid P₂O₅ from the Materials Project"]}, "unpaired_electrons": {"+1": 0, "0": 1}, "capture_of_a_carrier": {"charge_before": 0, "captures": "hole", "zero_phonon_line_eV": 1.28, "relaxation_energy_eV": 0.19, "mean_phonon_energy_meV": 37, "huang_rhys_factor": 5.0, "classical_barrier_to_nonradiative_capture_eV": 1.62, "emission_peak_if_radiative_eV": 1.1, "emission_width_at_300_K_eV": 0.25}}, "ground_state": {"method": "r²SCAN", "program": "our DFT code", "energy_above_hull_meV_per_atom": 0, "magnetic_order": "none"}, "notes_on_the_results": {"notes": ["Charges from +1 to −1 were calculated, in a supercell of 64 atoms whose images lie 9.5 Å apart. There, at one mean-value k-point, away from Γ, VASP relaxed 13 defect structures with PBEsol, and then, with r²SCAN, the best at each charge that the defect held. A relaxation stops, often at its first step in the second functional, once it is predicted to gain under 4 meV more in the first or 8 meV in the second, and that gain is counted. One that runs out of steps may have up to 50 meV left. The size correction (after Kumagai and Oba) uses a static permittivity of 20 to 21 by axis. Of three sites it is on the one that is lowest at a charge of +1, by 0.22 and 1.05 eV in PBEsol. Its other charges were started only there, and on another site its levels may differ. Of the six sites that P has, only three were calculated.", "Aligned by the mean electrostatic potential, HSE06's valence-band top lies 0.57 eV below r²SCAN's, and its conduction-band bottom 0.18 eV above r²SCAN's, whose gap is 1.17 eV with the supercell's settings. Unless it is said below, a deep level stays put while those edges move, so its depth changes by that edge's shift.", "It isn't clear whether one of its orbitals shifts with a band edge from r²SCAN to HSE06, which leaves its acceptor level (between 1.57 and 1.93 eV above the valence-band top) unsettled.", "At a charge of +1, it has 2 P at 1.76 to 1.80 Å and 1 Ru at 2.46 Å, where P had 2 P at 2.18 to 2.21 Å and 2 Ru at 2.40 Å (of which 1 Ru is now 2.93 Å away), and lies 0.5 Å off the site. At a charge of 0, with one unpaired electron and 46% of the atoms' spin on one Ru, it has 2 P at 1.74 Å, where P had 2 P at 2.18 to 2.21 Å and 2 Ru at 2.40 Å (of which 2 Ru are now 2.70 to 2.88 Å away), and lies 0.6 Å off the site.", "At a charge of 0 the defect can capture a hole from the valence-band top, which frees 1.28 eV. The atoms then move, by 1.6 amu^½ Å in mass-weighted distance, and give 0.19 eV to phonons, so the emission peaks at 1.10 eV. Of that relaxation, 0.03 eV is the correction for the cell's size, mostly for the ions' polarisation beyond it. The motion and its forces are only those within the cell. By the forces that set off that motion, the phonons' mean energy is 37 meV, and so the Huang–Rhys factor is 5.0. That makes the band 0.20 eV wide at half its height in the cold, and 0.25 eV at 300 K. The two states' parabolas cross 1.6 eV up, which is the classical barrier to capture without light. Any error in HSE06's gap passes into these energies. Stiff modes rule the phonons' mean energy, so the Huang–Rhys factor is a lower bound. In our tests in GaN, this method's emission peaks were 0.15 to 0.9 eV too low.", "At a charge of −1 the extra electrons spread widely from each of the search's usual starting structures that settled in PBEsol, whose conduction band lies too low. So four distorted starting structures were relaxed again at a k-point where that band lies 0.12 eV higher. The lowest structure that kept those electrons localised gave no such state back at the usual k-point, with its atoms held. A DX centre isn't ruled out.", "These numbers aren't settled, and are only for information. With the Fermi level at the valence-band top, the formation energy came out at 4.20 eV at a charge of −1."]}, "run_times": {"this_property": ["Our DFT code, r²SCAN single point (16 atoms, 48 k-points): 12 s on 4 vCPUs (AMD EPYC).", "Our DFT code, HSE06 single point with band energies (16 atoms, 75 k-points, bands at 5 k-points): 6.0 min on 16 vCPUs (AMD EPYC).", "Our DFT code, r²SCAN single point with band energies (16 atoms, 75 k-points, bands at 4 k-points): 7 s on 16 vCPUs (AMD EPYC).", "Our DFT code, r²SCAN DFPT Γ-point phonons, permittivity and Born charges with their ground state (16 atoms, 112 k-points, further k-points of its own for the field's response): 2.4 min on 16 vCPUs (AMD EPYC).", "pydefect, finite-size charge corrections, 15 runs: 2 to 3 s each on 4 vCPUs (AMD EPYC), summing to 39 s.", "Its runs, timed or not, include those on the perfect crystal, and any on an element, but not those behind its hull of competing phases."]}}